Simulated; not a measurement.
{"formula": "CaTi2F10", "space_group": "C2", "property": "surface energy and band edges", "of": {"face": "(1 1 0)", "terminations": ["half a plane of Ca, with F at 1.27 Å beneath it as cut", "half a plane of Ca, with F at 0.83 Å beneath it as cut"]}, "method": {"name": "r²SCAN on a slab", "program": "dft"}, "notes": ["The cut leaves half of one plane on each side, and a face that ends in a whole plane can have very different values.", "The cut breaks 8.7 Ca–F (2.23 to 2.61 Å) bonds per nm², for the two new faces together.", "The slab's two sides differ, so its energy and stress are their means, and any pair of numbers is in the order of the terminations.", "The slab is bare and stoichiometric. A learned potential (PET-OMat) chose its cut.", "The remaining notes are on the crystal's structure and ground state.", "The gap of a halide in r²SCAN is typically 25 to 35% too narrow, by our tests."], "caution": "Some of these results are doubtful; see the notes after them.", "values": {"mean_surface_energy_J_per_m2": null, "ionisation_energy_eV": null, "electron_affinity_eV": null}, "structure": {"cell": {"a": 9.067, "b": 6.547, "c": 7.738, "beta": 117.09}, "sites": [["Ca", "2a", 0, 0, 0], ["Ti", "4c", 0.0096, 0.4609, 0.258], ["F", "2a", 0, 0.3993, 0], ["F", "2b", 0, 0.5029, 0.5], ["F", "4c", 0.0189, 0.7309, 0.1954], ["F", "4c", 0.0181, 0.181, 0.7515], ["F", "4c", 0.2275, 0.44, 0.3844], ["F", "4c", 0.2238, 0.4902, 0.862]], "relaxed_in": "r²SCAN", "starting_structure": "a calculated one from the Materials Project", "slab": {"atoms": 104, "thickness_A": 20.3, "surface_cell": {"a": 7.74, "b": 11.0, "gamma": 109.2}}}, "ground_state": {"method": "r²SCAN", "program": "dft", "energy_above_hull_meV_per_atom": 38, "magnetic_order": "none"}, "notes_on_the_results": {"notes": ["As cut, the slab has an electric field inside, from a polar cut or from charge that passes between its sides, and it wasn't relaxed. Another termination of this face needn't have one. Such a field tilts a slab's levels, and makes its energy depend on its thickness. So its figures are unreliable, and none is given as a value.", "The remaining notes are on the crystal's structure and ground state.", "The crystal lies 38 meV per atom above another structure of this formula, one from our own calculations in space group Pban."], "on_the_method": {"known_error": "None applies, since it gives no value."}}, "run_times": {"this_property": ["The learned potential PET-OMat, first guess at the structure, which DFT may not use (13 atoms): 14 s on 4 vCPUs (AMD EPYC).", "The learned potential PET-OMat, screening and relaxations of candidate slabs, 4 runs (at most 128 atoms): from 2.0 min (1 face) to 12 min (13 faces) on 16 vCPUs (AMD EPYC), summing to 22 min.", "r²SCAN relaxation in a fixed cell, 7 runs (cell with vacuum): from 44 s (52 atoms, 6 k-points, 12 steps) to 2.6 min (117 atoms, 3 k-points, 9 steps) on 16 vCPUs (Intel Xeon), summing to 9.3 min.", "r²SCAN single point, 10 runs: from 13 s (26 atoms, 30 k-points) to 1.8 min (104 atoms, 6 k-points, cell with vacuum) on 16 vCPUs, summing to 7.8 min.", "r²SCAN single point, 5 runs: from 31 s (13 atoms, 72 k-points) to 66 s (26 atoms, 48 k-points) on 4 vCPUs (Intel Xeon), summing to 4.0 min.", "r²SCAN single point with band energies, 3 runs (cell with vacuum): from 50 s (78 atoms, 12 k-points, bands at 14 k-points) to 6.4 min (117 atoms, 8 k-points, bands at 14 k-points) on 16 vCPUs, summing to 8.8 min.", "r²SCAN single point with band energies, 2 runs (13 atoms, bands at 1 k-point): 16 s (36 k-points) and 18 s (45 k-points) on 4 vCPUs (Intel Xeon).", "HSE06 single point with band energies (13 atoms, 36 k-points, bands at 1 k-point): 18 s on 16 vCPUs (Intel Xeon).", "HSE06 single point, 3 runs (cell with vacuum): from 32 s (39 atoms, 4 k-points) to 1.9 min (78 atoms, 2 k-points) on 16 vCPUs (Intel Xeon), summing to 3.7 min.", "Together these used 14 vCPU-hours.", "These runs were for 5 cuts of its faces together."]}}